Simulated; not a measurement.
{"formula": "Ti2MoC3", "space_group": "Pnma", "property": "surface energy and work function", "of": {"face": "(0 1 0)", "termination": "Ti2MoC3, with Ti2MoC3 at 2.16 Å beneath it as cut"}, "method": {"name": "r²SCAN on a slab", "program": "dft", "known_error": "In our r²SCAN tests, work functions were 0.2 eV too low on average and up to 0.7 (37 faces of 16 crystals), and five elements' mean surface energies within 21% of measurement; compounds' are untested."}, "notes": ["The surface stress is rough: in our test on one face of a metal, it went from 0.8 to 1.9 N/m with the mesh and the thickness.", "The cut breaks 21.3 Ti–Mo (3.01 to 3.07 Å), 17.8 Ti–Ti (3.05 to 3.08 Å), 14.2 Ti–C (2.16 Å), 7.1 Mo–C (2.17 Å) and 3.6 Mo–Mo (3.19 Å) bonds per nm², for the two new faces together.", "The slab is bare and stoichiometric. A learned potential (PET-OMat) chose its cut and starting positions, from which r²SCAN relaxed it. A reconstruction may have been missed, and no other thickness was tried."], "structure": {"cell": {"a": 6.128, "b": 4.327, "c": 9.186}, "sites": [["Ti", "4c", 0.1211, 0.25, 0.249], ["Ti", "4c", 0.1261, 0.25, 0.5808], ["Mo", "4c", 0.1311, 0.25, 0.9067], ["C", "4c", 0.3733, 0.25, 0.4156], ["C", "4c", 0.3756, 0.25, 0.0835], ["C", "4c", 0.3762, 0.25, 0.7495]], "relaxed_in": "r²SCAN", "starting_structure": "a calculated one from the Alexandria database", "slab": {"atoms": 72, "thickness_A": 13.0, "surface_cell": {"a": 6.13, "b": 9.19, "gamma": 90.0}}}, "values": {"surface_energy_J_per_m2": 1.44, "work_function_eV": 3.91, "tensile_surface_stress_averaged_over_directions_N_per_m": 4.4, "outer_atoms_move_out_from_slab_middle_A": {"Ti": -0.08, "Mo": -0.17, "C": 0.04}}, "ground_state": {"method": "r²SCAN", "program": "dft", "energy_above_hull_meV_per_atom": 78, "magnetic_order": "none"}, "notes_on_the_results": {"notes": ["The remaining notes are on the crystal's structure and ground state.", "The crystal lies 78 meV per atom above another structure of this formula, one from our own calculations in space group P6_3/mmc."]}, "run_times": {"this_property": ["The learned potential PET-OMat, first guess at the structure, which DFT may not use (24 atoms): 8 s on 4 vCPUs (AMD EPYC).", "The learned potential PET-OMat, screening and relaxations of candidate slabs, 4 runs: from 39 s (at most 112 atoms, 1 face) to 2.0 min (at most 112 atoms, 12 faces) on 16 vCPUs, summing to 4.4 min.", "r²SCAN relaxation in a fixed cell (72 atoms, 24 k-points, cell with vacuum, 6 steps): 54 s on 16 vCPUs (AMD EPYC).", "r²SCAN single point, 2 runs: 3 s (24 atoms, 810 k-points) and 4 s (72 atoms, 54 k-points, cell with vacuum) on one H100 GPU.", "r²SCAN relaxation in a fixed cell, 2 runs (48 atoms, cell with vacuum): 54 s (36 k-points, 6 steps) and 90 s (54 k-points, 7 steps) on 16 vCPUs (AMD EPYC).", "r²SCAN single point, 4 runs: from 22 s (24 atoms, 858 k-points) to 66 s (48 atoms, 117 k-points, cell with vacuum) on 16 vCPUs (AMD EPYC), summing to 3.0 min.", "Together these used 2.8 vCPU-hours and 7 s of an H100.", "These runs were for 3 cuts of its faces together."]}}